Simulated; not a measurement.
{"what": "The passage of one Rh atom through monolayer 1T-HfS₂ with two S vacancies, one in each face and as close as they can be.", "series": ["Metals through monolayer 1T-HfS₂ with two S vacancies, one in each face and as close as they can be (the metal changes)", "Rh through openings in monolayer 1T-HfS₂ (the opening changes)", "Rh through sheets with two chalcogen vacancies, one in each face and as close as they can be (the sheet changes)"], "method": "Plane-wave PAW DFT in our DFT code, with a smooth cutoff about 450 eV, Gaussian smearing of 0.01 eV, a dipole correction and a search for lower electronic states at each minimum and top. Structures, and every value that names no other method, are from r²SCAN+rVV10 on Γ alone, at its own lattice constant. The values of HSE06+rVV10, rev-vdW-DF2, RPBE are single points at those structures, and not their own minima or saddles. HSE06's rVV10 has our DFT code's own fitted damping. RPBE has no dispersion. Each value under energies includes the change that r²SCAN+rVV10 gave on a Γ-centred 3×3 k-mesh. The periodic cell is neutral, with one guest, and the sheet free-standing, with no substrate, metal film or field. Energies are static, with no zero-point or thermal terms, and with collinear spin and no spin–orbit coupling.", "search": "The learned potential PET-MAD-S 1.6 proposed the structures: it dropped the atom on up to ten spots of each face (or of one, where they're alike) and put it at 16 random places in the sheet, all within 3.4 Å of the defect's middle, and relaxed 10 ways through, of which 1 had its minima relaxed in DFT. The minima and tops given here were then relaxed in r²SCAN+rVV10, with every atom free and the cell fixed, the tops by a climbing elastic band. The atom was also dropped into the widest channel in r²SCAN+rVV10 itself. The path is the lowest over all those hops, which may be joined through copies by symmetry. Hops that looked far lower than the highest weren't climbed. No path was tried on which the atom stays behind in place of one of the sheet's, so a lower route may exist.", "lab_check": "The barriers are unchecked, as we found no measured one for a metal's passage through a known opening. Against related measurements, mostly on supported sheets or bulk crystals, r²SCAN+rVV10 missed two of our marks. Taking a top under the free atom's energy plus 0.3 eV as passable, it gave 4 of 5 reported outcomes (3 of them inferred with DFT's help), but not the only one that was blocked, Au at bilayer silica. For K on graphene it gave a binding 46% (0.46 eV) stronger, and a height just over 7% lower, than those on graphite, against marks of 25% and 7%. It met our marks on 6 bond lengths in graphene's holes (1.2% off on average; 4 are EXAFS fits of N-doped carbon powders) and on adatoms' sites and magnetism (5 of 6 right, but not Co's site).", "known_errors": "The search can miss a lower path or minimum. A second one, with other random starts and twice the effort, moved 5 of 58 random cases' barriers by over 0.1 eV: one down by 0.4 eV (53%), and four up by 8 to 14%. Another learned potential led DFT to a barrier over 0.1 eV lower in 2 of 27 (by 4 to 5%), and to such a deeper minimum in 1 of 28 (by 7% of its binding). Cells about twice as large moved 10 barriers by 0.05 eV on average (1.5% of their mean, but 45% of the smallest), and their binding energies by up to 7%, though the cases that depend most on the k-mesh weren't among them. In 4 cases VASP, on the same structures, differed by up to 0.02 eV in the barrier (at most 8%) and up to 0.13 eV in the binding energy (29% of that one).", "definitions": "A minimum counts if the guest has pulled none of the sheet's atoms from its place and lies within 4.2 Å of the defect's axis, or else only where no other was found. A landing is the lowest such one that an atom dropped from that side relaxed into, which can lie within the sheet, or at which the proposed paths stopped at over 1.9 Å from the middle on that side, if the way from there has the same top. A barrier is the path's top over that landing, so it leaves out the energy to get away again afterwards. The binding energy is the free atom's and the empty sheet's, less that of the deepest minimum that counts, which needn't lie on the path. A height is over the sheet's middle plane, as that lies about the atom. The solid metal is fcc Rh.", "empty_sheet": {"cell": "Hf16S30", "unstrained_lattice_constant_A": 3.633, "faces_are_alike": true, "widest_straight_channel_radius_to_the_nuclei_A": 2.2, "cell_moment_muB": {"r²SCAN+rVV10": 2.0, "HSE06+rVV10": 2.0, "rev-vdW-DF2": 2.0, "RPBE": 2.0}, "about_the_moments": "On the finer k-mesh r²SCAN+rVV10 gives the cell 1.78 μB, so these moments, and the splitting of any levels, come partly from the coarser one.", "highest_filled_and_lowest_empty_level_from_the_upper_vacuum_eV": {"r²SCAN+rVV10": [-5.05, -4.95], "HSE06+rVV10": [-5.07, -4.81]}, "about": "This is the lowest form that was found from starts near the plain cut. One whose atoms have hopped to other sites could be lower.", "largest_move_as_the_opening_relaxed_A": 0.38}, "free_atom_moment_muB": {"r²SCAN+rVV10": 3.0, "HSE06+rVV10": 3.0, "rev-vdW-DF2": 3.0, "RPBE": 3.0}, "outcome": "In r²SCAN+rVV10 the opening holds the atom 2.5 eV more tightly than the perfect sheet does, so getting away costs more than passing.", "energies": {"barrier_from_above_eV": {"r²SCAN+rVV10": 1.79, "HSE06+rVV10": 1.79, "rev-vdW-DF2": 1.49, "RPBE": 1.62}, "binding_energy_eV": {"r²SCAN+rVV10": 6.74, "HSE06+rVV10": 6.35, "rev-vdW-DF2": 6.88, "RPBE": 5.82}, "top_over_the_free_atom_eV": {"r²SCAN+rVV10": -4.95, "HSE06+rVV10": -4.56, "rev-vdW-DF2": -5.39, "RPBE": -4.19}, "deepest_minimum_over_the_solid_metal_eV": {"r²SCAN+rVV10": -0.95}, "top_over_the_solid_metal_eV": {"r²SCAN+rVV10": 0.84}, "deepest_minimum_over_an_adatom_on_the_perfect_sheet_eV": {"r²SCAN+rVV10": -2.54, "HSE06+rVV10": -2.41, "rev-vdW-DF2": -2.24, "RPBE": -2.2}, "top_over_an_adatom_on_the_perfect_sheet_eV": {"r²SCAN+rVV10": -0.75, "HSE06+rVV10": -0.62, "rev-vdW-DF2": -0.75, "RPBE": -0.58}}, "agreement": {"barrier_from_above": "The 4 functionals span 0.30 eV (17% of r²SCAN+rVV10's value), and agree on the sign.", "binding_energy": "The 4 functionals span 1.06 eV (16% of r²SCAN+rVV10's value), and agree on the sign.", "top_over_the_free_atom": "The 4 functionals span 1.20 eV (24% of r²SCAN+rVV10's value), and agree on the sign."}, "rates": {"about": "log₁₀ of the passages a second of an atom at the upper landing, by Arrhenius's law with an assumed, and not calculated, attempt frequency of 10¹³ per second. It leaves out getting away on the far side, and the atom's leaving by easier ways.", "at_100_C": {"r²SCAN+rVV10": -11.2, "HSE06+rVV10": -11.2, "rev-vdW-DF2": -7.1, "RPBE": -8.9, "spread_in_decades": 4.1}, "at_400_C": {"r²SCAN+rVV10": -0.4, "HSE06+rVV10": -0.4, "rev-vdW-DF2": 1.8, "RPBE": 0.9, "spread_in_decades": 2.2}}, "landing_from_above": {"height_A": 1.52, "nearest_neighbours_A": {"Hf": [2.53, 2.53, 2.53]}, "guest_hirshfeld_moment_muB": 0.01, "guest_bader_charge_e": -1.06, "largest_move_of_a_sheet_atom_A": 0.47, "cell_moment_muB": {"r²SCAN+rVV10": 1.0, "HSE06+rVV10": 1.0, "rev-vdW-DF2": 1.0, "RPBE": 1.0}, "about_the_moments": "On the finer k-mesh r²SCAN+rVV10 gives the cell 0.56 μB, so these moments, and the splitting of any levels, come partly from the coarser one.", "highest_filled_and_lowest_empty_level_from_the_upper_vacuum_eV": {"r²SCAN+rVV10": [-5.01, -4.85], "HSE06+rVV10": [-5.05, -4.71]}}, "top_of_the_path": {"height_A": 0.12, "nearest_neighbours_A": {"S": [2.37, 2.4], "Hf": [2.41, 2.59, 2.71]}, "guest_hirshfeld_moment_muB": 0.02, "guest_bader_charge_e": -0.56, "sheet_bonds_opened": ["Hf–S from 2.61 to 3.50 Å"], "largest_move_of_a_sheet_atom_A": 1.04, "cell_moment_muB": {"r²SCAN+rVV10": 1.0, "HSE06+rVV10": 1.0, "rev-vdW-DF2": 1.0, "RPBE": 1.0}, "about_the_moments": "On the finer k-mesh r²SCAN+rVV10 gives the cell 0.78 μB, so these moments, and the splitting of any levels, come partly from the coarser one.", "highest_filled_and_lowest_empty_level_from_the_upper_vacuum_eV": {"r²SCAN+rVV10": [-5.07, -4.95], "HSE06+rVV10": [-5.1, -4.81]}, "energy_of_bending_the_sheet_alone_eV": 1.03}, "path": {"about": "From above to below, in r²SCAN+rVV10, without the finer mesh. Energies count from the landing from above, and the images' include the smearing's entropy.", "steps": [{"minimum_eV": 0.0, "height_A": 1.52, "nearest_neighbours_A": {"Hf": [2.53, 2.53, 2.53]}}, {"hop": "climbed", "top_eV": 1.66, "images_height_A": [1.52, 1.27, 0.7, 0.12, -0.55, -0.61], "images_eV": [0.0, 0.59, 1.58, 1.66, 1.42, 1.56], "images_cell_moment_muB": [1.0, 1.0, 1.0, 1.0, 1.0, 1.0], "its_dips_relaxed": [{"minimum_eV": 1.27, "height_A": -0.82, "nearest_neighbours_A": {"S": [2.31, 2.33, 2.52], "Hf": [2.58, 2.59, 2.65]}}]}, {"minimum_eV": 1.56, "height_A": -0.61, "nearest_neighbours_A": {"S": [2.44, 2.54], "Hf": [2.47, 2.5, 2.88]}}, {"hop": "climbed", "top_eV": 1.6, "images_height_A": [-0.61, -0.78, -1.07, -1.46, -1.52], "images_eV": [1.56, 1.6, 1.23, 0.12, 0.0], "images_cell_moment_muB": [1.0, 1.0, 1.0, 1.0, 1.0]}, {"minimum_eV": 0.0, "height_A": -1.52, "nearest_neighbours_A": {"Hf": [2.53, 2.53, 2.53]}}], "crosses_this_far_from_the_axis_A": 0.6}, "structures": {"about": "Cartesian positions in Å, from r²SCAN+rVV10, of the guest and of 24 of the sheet's atoms about its way.", "cell": [[14.533, 0.0, 0.0], [-7.267, 12.586, 0.0], [0.0, 0.0, 17.0]], "empty": ["Hf -1.06 1.83 0.00", "Hf -2.77 4.80 0.00", "S -0.89 3.70 1.48", "S -2.76 2.62 -1.48", "Hf 2.77 -4.80 0.00", "Hf 1.06 -1.83 0.00", "S 2.75 -2.62 1.48", "S 0.89 -3.70 -1.48", "Hf 2.98 1.72 -0.24", "S 4.49 0.56 1.36", "S 2.60 -0.50 -1.38", "Hf 0.92 4.74 -0.04", "S 2.73 3.61 1.36", "S 0.87 2.50 -1.38", "Hf 4.57 -1.57 -0.05", "S 4.68 2.70 -1.57", "S -4.68 -2.70 1.57", "Hf -4.57 1.57 0.05", "S -2.60 0.50 1.38", "S -4.49 -0.56 -1.36", "Hf -0.92 -4.74 0.05", "Hf -2.97 -1.72 0.24", "S -0.87 -2.50 1.38", "S -2.73 -3.61 -1.36"], "landing_from_above": ["Rh 0.89 0.51 1.54", "Hf -0.81 1.78 0.16", "Hf -2.76 4.75 -0.06", "S -0.88 3.77 1.49", "S -2.67 2.58 -1.39", "Hf 2.73 -4.76 -0.06", "Hf 1.13 -1.59 0.16", "S 2.83 -2.65 1.49", "S 0.90 -3.60 -1.39", "Hf 2.61 1.51 -0.03", "S 4.52 0.49 1.39", "S 2.70 -0.57 -1.50", "Hf 0.95 4.76 -0.08", "S 2.69 3.66 1.39", "S 0.85 2.63 -1.50", "Hf 4.60 -1.56 -0.08", "S 4.55 2.62 -1.44", "S -4.70 -2.72 1.60", "Hf -4.53 1.57 0.02", "S -2.62 0.50 1.41", "S -4.45 -0.57 -1.34", "Hf -0.90 -4.71 0.02", "Hf -2.98 -1.72 0.32", "S -0.88 -2.52 1.41", "S -2.72 -3.57 -1.34"], "top_of_the_path": ["Rh 0.53 0.22 0.08", "Hf -1.05 2.14 -0.65", "Hf -2.80 4.88 -0.22", "S -0.95 3.71 1.15", "S -3.00 2.78 -1.86", "Hf 2.77 -4.84 0.08", "Hf 1.00 -2.11 0.49", "S 2.92 -2.80 1.75", "S 0.84 -3.73 -1.27", "Hf 2.80 1.69 -0.05", "S 4.47 0.59 1.50", "S 2.44 -0.59 -1.14", "Hf 0.93 4.85 -0.18", "S 2.60 3.69 1.39", "S 1.07 2.77 -1.69", "Hf 4.51 -1.58 0.13", "S 4.58 2.62 -1.45", "S -4.64 -2.64 1.61", "Hf -4.70 1.69 -0.26", "S -1.68 0.38 0.93", "S -4.37 -0.59 -1.28", "Hf -0.94 -4.87 0.19", "Hf -2.83 -1.79 0.29", "S -0.99 -2.82 1.73", "S -2.65 -3.63 -1.28"]}, "run_times": ["relaxation with r²SCAN+rVV10 in our DFT code (3 atoms): 8 s on 8 vCPUs (AMD EPYC).", "starting structures, relaxed by the learned potential PET-MAD-S 1.6 (46 atoms): 45 s on 4 vCPUs (AMD EPYC).", "r²SCAN+rVV10 relaxations in our DFT code, with searches for lower electronic states, 24 runs (46 to 47 atoms): 145 to 911 s each on 16 vCPUs (AMD EPYC, Intel Xeon).", "a search for resting places and paths, by the learned potential PET-MAD-S 1.6 (47 atoms): 581 s on 8 vCPUs (AMD EPYC).", "r²SCAN+rVV10 climbing elastic band in our DFT code, with a search for lower electronic states at its top, 2 runs (47 atoms): 720 to 980 s each on 16 vCPUs (AMD EPYC).", "single points in our DFT code, with searches for lower electronic states, by r²SCAN+rVV10, rev-vdW-DF2, RPBE, 4 runs (1 to 47 atoms): 60 to 605 s each on 16 vCPUs (AMD EPYC).", "HSE06+rVV10 single point in our DFT code, started from r²SCAN+rVV10's, with searches for lower electronic states, 4 runs (1 to 47 atoms): 14 to 53 s each on one H200.", "single points in our DFT code, with searches for lower electronic states, by r²SCAN+rVV10 (46 atoms): 78 s on 16 vCPUs (AMD EPYC).", "r²SCAN+rVV10 relaxation of the solid metal in our DFT code (1 atoms): 10 s on 8 vCPUs (AMD EPYC)."]}